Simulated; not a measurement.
{"formula": "Zr6Rh5Cu", "space_group": "Immm", "property": "orbital make-up of the electronic states", "method": {"name": "r²SCAN, with Löwdin's projections of the states", "program": "our DFT code", "known_error": "In our tests on 61 crystals, our DFT code and VASP agreed within 0.05 eV on a centre and 1 point on a share nine times in ten, but another choice of orbitals often changes a share by 10 to 60% of itself, and typically moves a centre by 0.1 eV, or by 0.3 for an early metal's d and 0.7 for a metal's p."}, "notes": ["Our DFT code projects the states on free atoms' orbitals, made orthogonal by Löwdin's method, and our own script averages over energy, so counts and shares are approximate.", "A shell's centre is the mean energy of the middle 80% of its filled states, over all its element's atoms, and its marks are the means around their 10% and 90% points. Its count includes its share of the bonds, so a formally empty shell has one too.", "Energies are from the Fermi level, and states are counted down to −12 eV, or −17 for Zr 4d. A shell may have gaps between its marks, so its centre is a mean and needn't be a level. Weight in a distant band can pull a mark far out, and the centre too.", "Densities of states are of both spins, and are converged to about 5%, except beside narrow peaks and in dips. Those at the Fermi level are averaged over about 0.1 eV, so beside a steep edge they take in its tail.", "The rest of the states lies in shells that aren't named, such as most elements' outer s, or in no orbital, as between the atoms. Most metals' empty p shells aren't projected on, so their neighbours' counts and shares take in part of that weight."], "structure": {"cell": {"a": 4.606, "b": 6.61, "c": 13.894}, "sites": [["Zr", "4g", 0, 0.2493, 0], ["Zr", "8l", 0, 0.2505, 0.334], ["Rh", "2b", 0, 0.5, 0.5], ["Rh", "4i", 0, 0, 0.1714], ["Rh", "4j", 0.5, 0, 0.3371], ["Cu", "2c", 0.5, 0.5, 0]], "relaxed_in": "r²SCAN", "starting_structure": "a calculated one from the Alexandria database"}, "values": {"filled_shells": {"Zr 4d": {"electrons_per_atom": 2.9, "centre_eV": -2.85, "lower_mark_eV": -4.7, "upper_mark_eV": -0.4}, "Rh 4d": {"electrons_per_atom": 8.3, "centre_eV": -3.26, "lower_mark_eV": -4.5, "upper_mark_eV": -1.7}, "Cu 3d": {"electrons_per_atom": 9.7, "centre_eV": -3.47, "lower_mark_eV": -4.2, "upper_mark_eV": -2.4}}, "states_at_the_fermi_level_per_eV_per_atom": 1.0, "mean_states_per_eV_per_atom_in_ranges_from_the_fermi_level": {"−1.5 to 0 eV": 0.56, "−0.3 to 0 eV": 0.8, "0 to 0.3 eV": 0.97, "0 to 1.5 eV": 1.2}, "shares_at_the_fermi_level_percent": {"Zr 4d": 53, "Rh 4d": 32, "Cu 3d": 1, "the rest": 14}, "states_at_the_fermi_level_per_eV_per_atom_of_its_element": {"Zr 4d": 1.07, "Rh 4d": 0.77, "Cu 3d": 0.16}}, "ground_state": {"method": "r²SCAN", "program": "our DFT code", "energy_above_hull_meV_per_atom": 74, "magnetic_order": "none"}, "notes_on_the_results": {"notes": ["Within 1.5 eV of the Fermi level the density of states, per eV and atom and averaged over about 0.1 eV, is highest (1.47) at +1.20 eV. Within 1.5 eV of the Fermi level it is lowest (0.36) at −1.35 eV."]}, "run_times": {"this_property": ["Our DFT code, r²SCAN single point with density of states (12 atoms, 8×8×8 k-mesh, 15×15×15 k-mesh for the density of states): 76 s on 16 vCPUs (AMD EPYC)."]}}